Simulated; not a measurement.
{"formula": "Ca2GaRuO6", "space_group": "P2_1/c", "property": "Mössbauer parameters", "of": {"nucleus": "99Ru"}, "method": {"name": "r²SCAN", "program": "dft", "known_error": "In our tests its isomer shifts missed 11 measured ones by 0.06 mm/s on average, of a range of 1.9."}, "notes": ["The parameters are for atoms at rest. Velocities are for the γ ray of 89.4 keV. The coupling is eQVzz, for the excited level's tabulated quadrupole moment Q of +231 mb (Stone, IAEA, INDC(NDS)-0833, 2021).", "The hyperfine field rests on the calculated magnetic order, leaves out its orbital and dipolar parts, which can be as large, and isn't given as a value. In our tests on two oxides, with parallel spins, it was 0.9 and 2.9 times the measured one.", "The isomer shift is against Ru metal, from the density at the nucleus by a straight line that is fitted to the measured shifts of 11 sites. Four of those are complex ions, which we calculated in salts of our own choice. We haven't compared this nucleus's calculated couplings with measured ones.", "The gradients are those of the magnetic state, whose order, uneven filling of the orbitals or slight distortion can give a site a gradient or an asymmetry that the structure's symmetry forbids.", "The gradient at Ru depends on how its open d shell is filled, which spin–orbit coupling, left out here, can change. In our tests on four salts of Fe with nearly degenerate d orbitals, the splittings were mostly 1.6 to 3 times too large.", "A range runs over a site's atoms, which the magnetic state makes differ.", "The remaining notes are on the crystal's structure and ground state.", "r²SCAN can choose the wrong magnetic order, or give one to a crystal that really has none."], "caution": "The crystal's structure or ground state is in some doubt; see the notes after the results.", "values": {"sites": {"Ru": {"isomer_shift_mm_per_s": 0.03, "quadrupole_coupling_mm_per_s": -0.06, "Vzz_1e21_V_per_m2": -0.82, "asymmetry": {"from": 0.15, "to": 0.51}, "contact_hyperfine_field_T": null}}}, "structure": {"cell": {"a": 5.35, "b": 5.465, "c": 9.299, "beta": 125.12}, "sites": [["Ca", "4e", 0.2605, 0.0502, 0.7491], ["Ga", "2a", 0, 0, 0], ["Ru", "2d", 0.5, 0, 0.5], ["O", "4e", 0.1662, 0.0219, 0.2511], ["O", "4e", 0.2498, 0.7047, 0.0436], ["O", "4e", 0.3425, 0.2083, 0.0447]], "relaxed_in": "r²SCAN", "starting_structure": "a calculated one from the Alexandria database"}, "ground_state": {"method": "r²SCAN", "program": "dft", "energy_above_hull_meV_per_atom": 0, "magnetic_order": "antiferromagnetic"}, "notes_on_the_results": {"notes": ["At Ru the calculation gives a contact hyperfine field of size 49.0 T.", "By Löwdin's projections, Ru's d orbitals hold 5.97 electrons, and dxy + dx²−y² − (dxz + dyz)/2 − dz² is −0.02, with z along the axis of Vzz. These counts move charge from anions to cations, so they compare only between sites with like neighbours, and to about 0.03 electron. A positive imbalance makes Vzz more positive, but uneven p orbitals, which aren't counted, often outweigh it.", "The remaining notes are on the crystal's structure and ground state.", "Without a U, the gap in r²SCAN of a compound with moments on an open d shell can be several times too narrow.", "The ground state leaves out spin–orbit coupling, which is strong on Ru, and can change or remove the moments, and with them the order and any gap."]}, "run_times": {"this_property": ["r²SCAN single point with electric field gradients (40 atoms, 96 k-points, spin-polarised): 48 s on 16 vCPUs (AMD EPYC).", "r²SCAN single point (40 atoms, 96 k-points, spin-polarised): 77 s on 16 vCPUs (AMD EPYC).", "Together these used 33 vCPU-minutes."]}}